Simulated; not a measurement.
{"formula": "Ta2VRu", "space_group": "P4/mmm", "property": "relaxed structure and formation energy", "method": {"name": "r²SCAN", "program": "our DFT code", "known_error": "On alloys and other crystals with few anions or none in our tests, it missed measured formation enthalpies by 0.05 eV per atom and volumes by 1.5% on average. Its competing phases and elements may have used any of our builds. Put on one zero, their energies agreed within 0.13 meV per atom in nine of ten, but about one magnetic run in fifty ended in another state."}, "notes": ["A learned potential took the relaxation's first steps, and DFT finished it. No distortion of lower symmetry was looked for, except any that an order of spins or orbitals brings, so the crystal may be unstable against one.", "The values with spin–orbit coupling rest on a further run, with no atom moved. All the others leave it out. In our tests on six compounds, our DFT code and VASP differed by 0.01 eV per atom on average in the coupling's effect on the formation energy.", "The hull is built from a list of measured and predicted phases of these elements, in the same method. Most of those were relaxed by a learned potential and then loosely by DFT, which in a few left the potential's cell as it was.", "In our tests the cohesive energies of 22 transition metals missed by 0.4 eV per atom on average, and a compound carries its elements' errors in proportion.", "The states at the Fermi level are averaged over about 0.1 eV.", "The formation energy is relative to bcc Ta, bcc V and hcp Ru."], "caution": "Some of these results are doubtful; see the notes after them.", "structure": {"cell": {"a": 4.457, "c": 3.132}, "sites": [["Ta", "2e", 0, 0.5, 0.5], ["V", "1a", 0, 0, 0], ["Ru", "1c", 0.5, 0.5, 0]], "relaxed_in": "r²SCAN", "before_relaxation": {"source": "a calculated one from the Open Quantum Materials Database", "space_group": "P4/mmm", "cell": {"a": 4.473, "c": 3.146}, "sites": [["Ta", "2e", 0, 0.5, 0.5], ["V", "1a", 0, 0, 0], ["Ru", "1c", 0.5, 0.5, 0]]}}, "values": {"formation_energy_eV_per_atom": -0.34, "energy_above_hull_meV_per_atom": 14, "cohesive_energy_eV_per_atom": 7.06, "band_gap_eV": 0.0, "states_at_fermi_level_per_eV_per_atom": 0.48, "unenhanced_sommerfeld_coefficient_mJ_per_K2_per_mol_of_atoms": 1.14, "density_g_per_cm3": 13.72, "volume_Å3_per_atom": 15.55, "magnetic_order": "none", "formation_energy_with_spin_orbit_eV_per_atom": -0.35, "band_gap_with_spin_orbit_eV": 0.0, "states_at_fermi_level_with_spin_orbit_per_eV_per_atom": 0.5, "dimensions_of_bonding": 3, "is_polar": false, "nearest_neighbours_Å": {"Ta–Ru": 2.72, "Ta–V": 2.72}, "neighbours": {"Ta": "4 V at 2.72 Å, 4 Ru at 2.72 Å and 6 Ta (2 at 3.13 and 4 at 3.15 Å)", "V": "8 Ta at 2.72 Å, 2 V at 3.13 Å and 4 Ru at 3.15 Å", "Ru": "8 Ta at 2.72 Å, 2 Ru at 3.13 Å and 4 V at 3.15 Å"}, "lowest_mixture_of_other_formulas": [{"formula": "Ta2V3Ru", "space_group": "R-3m", "share_of_atoms": 0.375, "formation_energy_eV_per_atom": -0.316, "structure_is_from": "Alexandria"}, {"formula": "Ta3VRu2", "space_group": "Cmmm", "share_of_atoms": 0.375, "formation_energy_eV_per_atom": -0.393, "structure_is_from": "our own calculations"}, {"formula": "Ta3Ru", "space_group": "P4/mmm", "share_of_atoms": 0.25, "formation_energy_eV_per_atom": -0.313, "structure_is_from": "Alexandria"}], "energy_above_that_mixture_meV_per_atom": 5}, "notes_on_the_results": {"notes": ["The crystal lies 14 meV per atom above another structure of this formula, one from OQMD in space group P4/mmm too but with its atoms arranged differently. That structure has a formation energy of −0.354 eV per atom and 15.6 Å³ per atom, and is listed with 4 atoms in its primitive cell. On its own mesh of k-points, that structure's gap is zero in r²SCAN.", "No state is clearly lower than this one, of those found from eight collinear starts."]}, "run_times": {"relaxation_and_ground_state": ["The learned potential PET-OMat, first guess at the structure, which DFT may not use (4 atoms): 7 s on 4 vCPUs (AMD EPYC).", "Our DFT code, r²SCAN single point, 11 runs: from 8 s (4 atoms, 512 k-points, light settings) to 32 s (8 atoms, 256 k-points, spin-polarised, light settings) on 4 vCPUs (Intel Xeon), summing to 3.1 min.", "Our DFT code, r²SCAN single point, 2 runs (8 atoms, 1,664 k-points, spin-polarised): 26 to 32 s each on 16 vCPUs (Intel Xeon).", "Our DFT code, r²SCAN relaxation, 2 runs (4 atoms, 588 k-points, spin-polarised, 4 steps): 18 to 27 s each on 4 vCPUs (Intel Xeon).", "Our DFT code, r²SCAN relaxation, 2 runs (4 steps): 14 s (4 atoms, 3,328 k-points) and 40 s (8 atoms, 1,664 k-points, spin-polarised) on 16 vCPUs (Intel Xeon).", "Our DFT code, r²SCAN single point with band energies (4 atoms, 686 k-points, bands at 328 k-points): 15 s on 4 vCPUs (Intel Xeon).", "Our DFT code, r²SCAN single point with density of states (4 atoms, 2,662 k-points): 24 s on 4 vCPUs (Intel Xeon).", "Our DFT code, r²SCAN+SOC single point with density of states (4 atoms, 2,662 k-points): 18 s on 16 vCPUs (Intel Xeon).", "Together these used 53 vCPU-minutes."]}}